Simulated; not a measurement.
{"formula": "CaRh6As4", "space_group": "P-6m2", "property": "relaxed structure and formation energy", "method": {"name": "r²SCAN", "program": "dft", "known_error": "On compounds other than oxides and halides in our tests, it missed measured formation enthalpies by 0.06 eV per atom and volumes by 1.6% on average. Its competing phases and elements may have used one too. Put on one zero, their energies agreed within 0.13 meV per atom in nine of ten, but about one magnetic run in fifty ended in another state."}, "notes": ["A learned potential took the relaxation's first steps, and DFT finished it. No distortion of lower symmetry was looked for, except any that an order of spins or orbitals brings, so the crystal may be unstable against one.", "The hull is built from a list of measured and predicted phases of these elements, in the same method. Most of those were relaxed by a learned potential and then loosely by DFT, which in a few left the potential's cell as it was.", "In our tests the cohesive energies of 22 transition metals missed by 0.4 eV per atom on average, and a compound carries its elements' errors in proportion.", "The states at the Fermi level are averaged over about 0.1 eV.", "A label such as Rh1 counts that element's sites, in the structure's order.", "The formation energy is relative to fcc Ca, fcc Rh and black As (not its usual form).", "Our list of phases has no other structure of this formula, so none was compared."], "values": {"formation_energy_eV_per_atom": -0.712, "energy_above_hull_meV_per_atom": 0, "cohesive_energy_eV_per_atom": 4.91, "band_gap_eV": 0.0, "states_at_fermi_level_per_eV_per_atom": 0.47, "unenhanced_sommerfeld_coefficient_mJ_per_K2_per_mol_of_atoms": 1.11, "density_g_per_cm3": 9.31, "volume_Å3_per_atom": 15.52, "magnetic_order": "none", "dimensions_of_bonding": 3, "is_polar": false, "nearest_neighbours_Å": {"Rh–As": 2.43, "Ca–As": 3.02}, "neighbours": {"Ca": "6 As at 3.02 Å and 6 Rh at 3.13 Å [CaAs₆ trigonal prism]", "Rh1": "5 As (1 at 2.52 and 4 at 2.57 Å) and 6 Rh (2 at 2.86 and 4 at 2.91 Å)", "Rh2": "4 As (2 at 2.43 and 2 at 2.52 Å), 6 Rh (2 at 2.89 and 4 at 2.91 Å) and 2 Ca at 3.13 Å [RhAs₄ tetrahedron, angles 97 to 114°]", "As1": "9 Rh at 2.52 Å", "As2": "6 Rh (2 at 2.43 and 4 at 2.57 Å) and 2 Ca at 3.02 Å"}, "shortest_distances_of_other_pairs_Å": {"Ca–Ca": 3.77}, "lowest_mixture_of_other_formulas": [{"formula": "Ca5Rh19As12", "space_group": "P-62m", "share_of_atoms": 0.654, "formation_energy_eV_per_atom": -0.804, "structure_is_by_analogy": true}, {"formula": "Rh2As", "space_group": "Fm-3m", "share_of_atoms": 0.255, "formation_energy_eV_per_atom": -0.525, "structure_is_from": "the Materials Project"}, {"formula": "RhAs2", "space_group": "P2_1/c", "share_of_atoms": 0.091, "formation_energy_eV_per_atom": -0.568, "structure_is_from": "the Materials Project"}], "energy_above_that_mixture_meV_per_atom": 0}, "measured": ["Measured at an unlisted temperature: a = 7.201 Å and c = 3.755 Å (Wurth and Mewis, Zeitschrift für anorganische und allgemeine Chemie 625, 449, 1999; COD 1522255). The relaxed volume is 1.2% larger. In the measured cell, the relaxed fractional coordinates put every atom within 0.01 Å of its measured place.", "Measured: volume 15.33 Å³/atom (diffraction)."], "structure": {"cell": {"a": 7.229, "c": 3.772}, "sites": [["Ca", "1a", 0, 0, 0], ["Rh", "3j", 0.5347, 0.4653, 0], ["Rh", "3k", 0.1999, 0.8001, 0.5], ["As", "1c", "1/3", "2/3", 0], ["As", "3k", 0.8118, 0.1882, 0.5]], "relaxed_in": "r²SCAN", "before_relaxation": {"source": "a measured one from the Crystallography Open Database", "space_group": "P-6m2", "cell": {"a": 7.201, "c": 3.755}, "sites": [["Ca", "1a", 0, 0, 0], ["Rh", "3j", 0.535, 0.465, 0], ["Rh", "3k", 0.2002, 0.7998, 0.5], ["As", "1c", "1/3", "2/3", 0], ["As", "3k", 0.812, 0.188, 0.5]]}}, "notes_on_the_results": {"notes": ["Through its 6 As, Ca shares faces with 2 Ca, edges with 12 Rh, and corners with 12 Rh. Through its 5 As, Rh1 shares edges with 2 Ca and 8 Rh, and corners with 4 Ca and 12 Rh (Rh–As–Rh 120 to 135°). Through its 4 As, Rh2 shares edges with 2 Ca and 6 Rh, and corners with 14 Rh (Rh–As–Rh 97 to 141°).", "The relaxed crystal is itself among the listed phases, one from the Materials Project, and the Materials Project or the COD lists a sample in its space group.", "No lower state came from starting with parallel spins."]}, "run_times": {"relaxation_and_ground_state": ["r²SCAN single point, 5 runs (11 atoms): from 13 s (250 k-points, light settings) to 26 s (250 k-points, spin-polarised, light settings) on 4 vCPUs (AMD EPYC), summing to 1.7 min.", "r²SCAN relaxation (11 atoms, 250 k-points, 5 steps): 24 s on 4 vCPUs (AMD EPYC).", "r²SCAN single point with band energies (11 atoms, 396 k-points, bands at 128 k-points): 22 s on 16 vCPUs (AMD EPYC).", "Together these used 14 vCPU-minutes."]}}